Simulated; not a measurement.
{"material": "amorphous SiO₂/largely crystalline HfO₂ with an oxide layer of Zr, at 3.6×10¹⁴ cations/cm²", "family": "thinner and thicker dipole layers between amorphous silica and largely crystalline hafnia", "design": {"dopant": "Zr", "codopant": null, "share": 50, "cations": 4}, "added_cations_1e14_per_cm2": {"Zr": 3.63}, "method": "Learned potentials made this structure. NEP89 quenched the two films, and PET-MAD relaxed them, and then, with every mass set to 25 u, melted the middle of the stack at 5000 K, held it at 3200 K for 4.5 ps, cooled it to 1400 K in 9 ps and then to 100 K, and relaxed it. r²SCAN at 500 eV (PAW, Γ point, dipole correction) then relaxed it for up to 12 steps, towards 0.12 eV/Å. Atoms tagged 0 stayed where the potentials put them, and those tagged 2 moved as one body. The undoped stacks' and crystalline oxides' values were calculated beforehand in the DFT code, with the same PAW files. A threshold shift is the vacuum step of a blank, which is the same stack with a layer of HfO₂, less this stack's. The blank's layer has as many cations as this one. What HSE06 adds to the blank is taken from a blank with eight. No cell was tested for whether bonds still join the silica to the hafnia.", "check_against_measurements": "At this dose the method failed its check. With La, Al and Y, mean shifts from the blank were 0.165 V off, where predicting no shift gives 0.166, though the three came out in the measured order. From the stack with no layer, which wasn't the check's zero, they were 0.05 V off. The measured values were interpolated or scaled from other doses, and the other elements and quantities are unchecked at this one. No measured shift was compared for Zr.", "limits": "There is no silicon channel, gate metal or fixed charge, and the layer was put at the interface by hand. The potentials have no explicit long-range electrostatics. PET-MAD's energies favour large dipoles more than r²SCAN's do, so it probably exaggerates differences between layers. The slab's free faces can set its gap. The melt's height is fixed by an assumed volume for each oxide, which the added thickness mostly repeats.", "note": "This is one small glass. Its step scatters from glass to glass by 0.6 to 1.2 V, depending on the layer, so only the mean of many is a prediction. A state's shares are as the DFT code divides it among the atoms, and another division would give other shares.", "zero_of_the_shifts": "The blank only adds HfO₂ to HfO₂, which should shift nothing, yet its vacuum step lies 0.21 ± 0.05 V from that of the stack with no layer, for an unknown cause. So the zero of these shifts is unsure by about that much, and those from the blank were mostly more negative than the measured ones. This layer's mean shift is negative from the blank and positive from the stack with no layer, so the calculation doesn't show which way it moves a threshold.", "threshold_shift_of_all_cells_V": {"mean": -0.005, "standard_error": 0.066, "cells": 126, "mean_from_the_stack_with_no_layer": 0.207}, "r2SCAN": {"vacuum_step_hafnia_less_silica_eV": -2.206, "slab_gap_eV": 3.794, "highest_filled_state_shares": {"O": 0.95, "Si": 0.02, "Hf": 0.02, "Zr": 0.0}, "lowest_empty_state_shares": {"O": 0.4, "Si": 0.0, "Hf": 0.59, "Zr": 0.01}, "threshold_shift_V": 0.635, "largest_force_left_eV_per_angstrom": 0.144, "dopants": {"Zr": {"effective_coordination_number": 4.57, "oxygen_bond_angstrom": 2.064, "share_of_its_oxygens_on_Si": 0.21, "share_of_its_oxygens_on_Hf": 0.74}}, "Si_O_Si_bridges": 45, "oxygens_on_one_Si": 6, "O_O_bonds": 0}, "structure_from_the_learned_potentials": {"cell_angstrom": [10.5, 10.5, 28.0], "elements": "O O O O O Si Si O O O O O O O Si O O Si O O O Si Si Si Si O O Si O O O Si O Si O O O O O O O Si O O O Si O Si O O Si Si O O Si O Si O O Si Si O O O Si O Si O O Si O Si Hf Hf Hf Hf Hf O O O O Hf O O Hf O Hf Hf Hf O O O O Hf O Hf O O O O O O O O O O O O O O O Hf Hf O Hf O Hf O O O Hf O Hf O O O O Hf O Hf O Hf Hf Hf O O O O O O O O O Hf O O O O Zr Zr O Zr Zr O O O", "tags": "111011110011111000011110100010110000011011011000010000010010110001100001212121212122212122111222111222212211211212212212111122111111212212212211111111111111", "positions_angstrom": [[1.584, 5.702, 14.56], [2.399, 8.031, 10.661], [2.084, 4.642, 10.16], [6.349, 4.383, 5.832], [7.042, 8.883, 9.468], [2.856, 5.371, 13.613], [1.591, 3.802, 11.465], [4.931, 7.563, 11.132], [3.03, 7.819, 6.184], [0.044, 4.913, 8.563], [10.298, 0.195, 10.159], [7.941, 4.004, 12.042], [8.456, 9.739, 11.735], [5.719, 5.148, 11.532], [3.495, 7.783, 11.82], [4.617, 9.996, 6.353], [5.6, 1.878, 5.838], [1.66, 4.864, 8.619], [2.139, 3.711, 7.587], [4.27, 5.294, 14.386], [7.519, 7.246, 11.444], [6.362, 3.682, 11.79], [2.479, 9.081, 9.46], [7.954, 4.515, 6.096], [6.142, 6.549, 10.87], [3.749, 8.804, 8.533], [10.024, 2.492, 7.518], [2.183, 3.877, 5.966], [6.219, 2.811, 10.387], [4.959, 3.397, 7.912], [0.328, 0.057, 12.894], [9.226, 3.24, 11.477], [3.728, 3.622, 5.536], [8.817, 10.15, 6.232], [9.662, 0.844, 5.501], [1.021, 2.878, 5.37], [1.15, 9.013, 8.531], [2.532, 4.022, 12.748], [6.368, 6.38, 9.271], [2.187, 6.271, 8.024], [0.04, 4.123, 11.883], [2.964, 1.351, 10.932], [5.723, 0.973, 8.311], [9.511, 8.297, 9.851], [2.614, 10.492, 10.188], [6.803, 7.678, 8.383], [1.872, 5.429, 5.557], [10.202, 9.527, 9.015], [5.679, 7.827, 7.214], [3.691, 8.919, 12.929], [5.149, 3.364, 6.284], [10.038, 2.383, 5.89], [9.385, 9.998, 7.734], [8.171, 4.303, 7.712], [5.798, 0.552, 6.729], [1.609, 2.23, 11.107], [9.48, 3.697, 8.46], [8.848, 3.365, 5.35], [9.172, 1.744, 12.051], [4.233, 8.568, 7.019], [8.13, 8.55, 10.682], [9.132, 3.105, 9.881], [7.244, 10.468, 6.349], [8.555, 5.945, 5.58], [9.135, 7.288, 6.299], [3.853, 2.163, 9.868], [5.257, 2.338, 9.127], [8.223, 7.359, 7.658], [0.26, 7.228, 6.477], [1.817, 6.752, 6.512], [8.934, 8.699, 5.498], [9.751, 0.264, 11.705], [0.977, 1.282, 22.214], [7.693, 3.044, 17.432], [3.571, 3.032, 21.129], [10.477, 8.314, 18.594], [8.819, 6.532, 21.105], [1.034, 2.935, 18.579], [2.455, 4.78, 20.833], [6.262, 10.229, 18.088], [7.7, 4.783, 20.821], [2.43, 9.968, 17.165], [4.942, 3.036, 22.602], [7.384, 10.026, 22.639], [6.236, 1.28, 22.225], [9.158, 9.882, 18.955], [3.572, 6.534, 21.126], [5.167, 4.865, 18.527], [8.817, 10.032, 21.105], [2.128, 3.029, 22.65], [5.81, 3.114, 13.216], [1.209, 8.17, 16.958], [3.436, 2.781, 15.319], [6.236, 4.782, 22.222], [10.186, 3.031, 22.581], [0.981, 4.779, 22.216], [2.259, 10.343, 15.099], [3.774, 3.099, 18.938], [3.76, 4.814, 17.06], [4.981, 1.288, 20.643], [4.982, 8.282, 20.642], [7.385, 6.532, 22.636], [2.127, 6.532, 22.642], [1.114, 6.453, 18.855], [7.701, 8.281, 20.818], [10.228, 1.285, 20.624], [1.214, 4.822, 16.872], [6.289, 6.558, 18.474], [10.229, 8.286, 20.626], [7.027, 8.302, 16.657], [8.62, 1.305, 17.194], [6.238, 8.279, 22.22], [7.797, 6.453, 16.883], [7.384, 3.033, 22.638], [0.98, 8.283, 22.213], [9.138, 4.478, 16.998], [3.57, 10.035, 21.125], [4.94, 10.035, 22.597], [0.892, 1.096, 16.742], [2.126, 10.032, 22.646], [2.59, 3.03, 17.208], [9.058, 3.04, 19.046], [5.089, 1.322, 18.506], [3.909, 9.967, 19.004], [10.187, 6.533, 22.58], [4.941, 6.533, 22.602], [6.504, 4.707, 16.614], [5.299, 8.409, 18.386], [3.803, 8.26, 17.024], [2.499, 6.557, 17.389], [6.17, 1.98, 16.504], [10.471, 4.666, 18.549], [8.818, 3.033, 21.106], [10.235, 1.157, 18.463], [2.453, 1.284, 20.831], [10.229, 4.78, 20.628], [3.528, 1.2, 17.272], [2.456, 8.286, 20.832], [4.979, 4.786, 20.643], [9.062, 6.703, 18.528], [10.185, 10.038, 22.579], [7.7, 1.281, 20.827], [3.79, 6.522, 18.986], [3.874, 0.024, 13.947], [8.984, 6.277, 15.276], [10.299, 2.893, 14.737], [5.63, 10.381, 14.872], [6.304, 3.113, 18.857], [10.38, 4.843, 15.19], [0.106, 0.874, 14.757], [1.146, 10.048, 18.732], [7.179, 10.378, 16.108], [5.137, 3.643, 15.038], [8.914, 10.442, 15.071], [2.906, 6.487, 12.497], [3.662, 1.175, 12.367]]}, "structure_after_r2SCAN": {"cell_angstrom": [10.5, 10.5, 28.0], "elements": "O O O O O Si Si O O O O O O O Si O O Si O O O Si Si Si Si O O Si O O O Si O Si O O O O O O O Si O O O Si O Si O O Si Si O O Si O Si O O Si Si O O O Si O Si O O Si O Si Hf Hf Hf Hf Hf O O O O Hf O O Hf O Hf Hf Hf O O O O Hf O Hf O O O O O O O O O O O O O O O Hf Hf O Hf O Hf O O O Hf O Hf O O O O Hf O Hf O Hf Hf Hf O O O O O O O O O Hf O O O O Zr Zr O Zr Zr O O O", "tags": "111011110011111000011110100010110000011011011000010000010010110001100001212121212122212122111222111222212211211212212212111122111111212212212211111111111111", "positions_angstrom": [[1.792, 5.462, 14.822], [2.386, 7.898, 10.604], [2.04, 4.623, 10.179], [6.349, 4.383, 5.832], [7.026, 8.875, 9.465], [2.914, 5.31, 13.643], [1.572, 3.745, 11.462], [4.891, 7.452, 11.191], [3.03, 7.819, 6.184], [0.044, 4.913, 8.563], [10.253, 0.232, 10.1], [7.947, 3.976, 12.039], [8.389, 9.732, 11.689], [5.728, 5.076, 11.507], [3.445, 7.755, 11.818], [4.617, 9.996, 6.353], [5.6, 1.878, 5.838], [1.66, 4.864, 8.619], [2.139, 3.711, 7.587], [4.348, 5.043, 14.306], [7.506, 7.207, 11.423], [6.388, 3.618, 11.722], [2.472, 9.026, 9.466], [7.954, 4.515, 6.096], [6.126, 6.498, 10.865], [3.749, 8.804, 8.533], [10.024, 2.492, 7.518], [2.183, 3.877, 5.966], [6.261, 2.78, 10.318], [4.959, 3.397, 7.912], [0.311, -0.115, 12.732], [9.22, 3.189, 11.494], [3.728, 3.622, 5.536], [8.817, 10.15, 6.232], [9.662, 0.844, 5.501], [1.021, 2.878, 5.37], [1.15, 9.013, 8.531], [2.491, 4.023, 12.749], [6.345, 6.378, 9.262], [2.187, 6.271, 8.024], [0.038, 4.027, 12.018], [2.974, 1.29, 10.937], [5.723, 0.973, 8.311], [9.514, 8.298, 9.864], [2.589, 10.422, 10.226], [6.803, 7.678, 8.383], [1.872, 5.429, 5.557], [10.202, 9.527, 9.015], [5.679, 7.827, 7.214], [3.612, 9.022, 12.74], [5.149, 3.364, 6.284], [10.038, 2.383, 5.89], [9.385, 9.998, 7.734], [8.171, 4.303, 7.712], [5.798, 0.552, 6.729], [1.614, 2.185, 11.1], [9.48, 3.697, 8.46], [8.848, 3.365, 5.35], [9.124, 1.687, 12.023], [4.233, 8.568, 7.019], [8.109, 8.518, 10.666], [9.194, 3.118, 9.901], [7.244, 10.468, 6.349], [8.555, 5.945, 5.58], [9.135, 7.288, 6.299], [3.854, 2.118, 9.87], [5.244, 2.322, 9.108], [8.223, 7.359, 7.658], [0.26, 7.228, 6.477], [1.817, 6.752, 6.512], [8.934, 8.699, 5.498], [9.692, 0.227, 11.624], [0.956, 0.559, 21.913], [7.72, 2.367, 17.148], [3.551, 2.309, 20.828], [10.456, 7.625, 18.295], [8.799, 5.809, 20.805], [1.087, 2.258, 18.506], [2.434, 4.058, 20.533], [6.267, 9.482, 17.853], [7.679, 4.06, 20.521], [2.488, 9.206, 16.909], [4.922, 2.313, 22.302], [7.364, 9.303, 22.338], [6.216, 0.557, 21.925], [9.154, 9.193, 18.658], [3.552, 5.811, 20.826], [5.142, 4.164, 18.25], [8.797, 9.309, 20.804], [2.108, 2.306, 22.35], [5.841, 2.935, 13.09], [1.207, 7.505, 16.685], [3.516, 2.041, 15.003], [6.216, 4.059, 21.922], [10.166, 2.308, 22.28], [0.96, 4.056, 21.915], [2.16, 9.795, 14.94], [3.779, 2.344, 18.645], [3.81, 4.024, 16.716], [4.961, 0.565, 20.343], [4.961, 7.559, 20.342], [7.365, 5.809, 22.336], [2.106, 5.809, 22.342], [1.079, 5.721, 18.458], [7.68, 7.558, 20.518], [10.208, 0.562, 20.324], [1.242, 3.94, 16.604], [6.277, 5.84, 18.189], [10.209, 7.563, 20.325], [7.004, 7.594, 16.356], [8.716, 0.657, 16.866], [6.218, 7.556, 21.92], [7.79, 5.79, 16.613], [7.364, 2.31, 22.338], [0.96, 7.56, 21.913], [9.17, 3.82, 16.712], [3.549, 9.312, 20.825], [4.92, 9.312, 22.297], [0.992, 0.706, 16.569], [2.105, 9.309, 22.346], [2.539, 2.206, 16.974], [9.054, 2.337, 18.75], [5.158, 0.639, 18.19], [3.875, 9.207, 18.7], [10.167, 5.81, 22.28], [4.92, 5.81, 22.302], [6.527, 4.024, 16.33], [5.274, 7.676, 18.096], [3.8, 7.522, 16.706], [2.453, 5.83, 16.956], [6.208, 1.232, 16.367], [10.507, 3.928, 18.273], [8.797, 2.31, 20.805], [10.259, 0.498, 18.209], [2.433, 0.561, 20.53], [10.208, 4.057, 20.327], [3.616, 0.444, 16.938], [2.435, 7.562, 20.532], [4.959, 4.064, 20.342], [9.023, 6.06, 18.254], [10.164, 9.315, 22.279], [7.68, 0.558, 20.527], [3.758, 5.768, 18.657], [3.827, -0.018, 13.966], [9.049, 5.64, 15.042], [10.281, 2.324, 14.562], [5.607, 9.856, 14.663], [6.333, 2.444, 18.596], [10.451, 4.248, 14.937], [0.069, 0.285, 14.661], [1.13, 9.384, 18.396], [7.165, 9.693, 15.844], [5.043, 3.292, 14.876], [8.927, 9.71, 14.837], [2.851, 6.568, 12.702], [3.674, 1.144, 12.363]]}, "run_times": ["melt and quench of 2 cells with the learned potential PET-MAD, 64 runs (156 atoms): 1,876 to 5,556 s each on 4 vCPUs (AMD EPYC, Intel Xeon).", "r²SCAN relaxation, 128 runs (156 atoms): 100 to 693 s each on 16 vCPUs (AMD EPYC, Intel Xeon).", "HSE06 single point, 4 runs (156 atoms): 367 to 879 s each on 16 vCPUs (AMD EPYC, Intel Xeon)."]}